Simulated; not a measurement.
{"formula": "SnS2", "space_group": "R-3m", "property": "dielectric response", "method": {"name": "r²SCAN perturbation theory for the field, and r²SCAN+rVV10 finite displacements for the vibrations, at 0 K", "program": "dft", "known_error": "In our tests against measurements, in r²SCAN, electronic permittivities of main-group and closed-shell compounds were typically 4% too high (65 crystals), and static ones under 20 were 4% off (85, mostly measured at room temperature)."}, "notes": ["The indices and the reflectance, at normal incidence, hold well below the gap and above the vibrations, and the polarisability is by Clausius and Mossotti's relation. A single permittivity is a mean over directions, and the single index and the reflectance follow from the mean electronic permittivity. The principal indices are listed lowest first, and the birefringence is their spread.", "Tensors have x along a and y in the plane of a and b, and a Born tensor is that of the atom at its site's listed position, with a row for each direction of the field. An element's sites are numbered in the structure's order.", "The listed frequencies are harmonic, at Γ and transverse, with each degenerate set given once. Stability away from Γ wasn't calculated.", "The values leave out spin–orbit coupling.", "The remaining notes are on the crystal's structure and ground state.", "The gap in r²SCAN+rVV10 is typically 20 to 30% too narrow, by our tests."], "values": {"static_permittivity": 13.1, "electronic_permittivity": 6.7, "ionic_permittivity": 6.4, "refractive_index": 2.59, "principal_refractive_indices": [2.269, 2.734, 2.734], "birefringence": 0.465, "reflectance_below_the_gap": 0.196, "electronic_polarisability_Å3_per_formula_unit": 10.8, "static_permittivity_tensor": [[16.9, 0, 0], [0, 16.9, 0], [0, 0, 5.6]], "electronic_permittivity_tensor": [[7.47, 0, 0], [0, 7.47, 0], [0, 0, 5.15]], "born_charges_e": [{"site": "Sn1", "mean": 3.85, "tensor": [[4.88, 0, 0], [0, 4.88, 0], [0, 0, 1.79]]}, {"site": "Sn2", "mean": 3.84, "tensor": [[4.89, 0, 0], [0, 4.89, 0], [0, 0, 1.76]]}, {"site": "S1", "mean": -1.94, "tensor": [[-2.46, 0, 0], [0, -2.46, 0], [0, 0, -0.88]]}, {"site": "S2", "mean": -1.92, "tensor": [[-2.43, 0, 0], [0, -2.43, 0], [0, 0, -0.89]]}, {"site": "S3", "mean": -1.91, "tensor": [[-2.43, 0, 0], [0, -2.43, 0], [0, 0, -0.89]]}], "infrared_active_frequencies_cm-1": [23, 39, 200, 208, 214, 313, 344, 361], "permittivity_that_each_adds": [0.02, 0.0, 0.0, 6.09, 0.14, 0.0, 0.15, 0.0], "other_optical_frequencies_cm-1": [23, 39, 201, 208, 216, 314, 317, 361], "highest_polar_longitudinal_frequency_cm-1": 361}, "measured": ["Measured on SnS2 (P-3m1): electronic permittivity 7.6 (in the basal plane).", "Measured on SnS2 (P-3m1): electronic permittivity 7.6 (in the basal plane, infrared reflectivity).", "Measured on SnS2 (P-3m1): electronic permittivity 5.7 (along c).", "Measured on SnS2 (P-3m1): highest zone-centre phonon 339 cm⁻¹ (single crystal, room-temperature far-infrared reflectivity).", "Measured on SnS2 (P-3m1): refractive index 2.85 (at 589 nm, middle principal value).", "Measured on SnS2 (P-3m1): refractive index 2.16 (at 589 nm, least principal value).", "Measured on SnS2 (P-3m1): refractive index 2.16 (along c).", "Measured on SnS2 (CdI2 type, P-3m1): size of the birefringence 0.69 (single crystal, at 690 nm).", "Measured on SnS2 (P-3m1): static permittivity 6.2 (along c)."], "structure": {"cell": {"a": 3.661, "c": 53.7}, "sites": [["Sn", "3a", 0, 0, 0], ["Sn", "6c", 0, 0, 0.4445], ["S", "6c", 0, 0, 0.1385], ["S", "6c", 0, 0, 0.2494], ["S", "6c", 0, 0, 0.3606]], "relaxed_in": "r²SCAN+rVV10", "starting_structure": "a calculated one from the Materials Cloud three-dimensional crystals database, as copied in the data set Massive Atomic Diversity"}, "ground_state": {"method": "r²SCAN+rVV10", "program": "dft", "energy_above_hull_meV_per_atom": 0, "magnetic_order": "none"}, "notes_on_the_results": {"notes": ["Of the 6.40 that the ions add to the mean permittivity, 6.09 comes from the vibration at 208 cm⁻¹ (kinetic energy 65% S and 35% Sn). The polar vibrations' mean frequency, weighted by what each adds and taken over inverse squares, is 210 cm⁻¹. That leaves out those under 208 cm⁻¹, which together add only 0.02.", "The lowest optical vibration's kinetic energy is 67% Sn and 33% S, and the highest one's 66% S and 34% Sn.", "The structure's symmetry forbids piezoelectricity."]}, "run_times": {"this_property": ["r²SCAN+rVV10 finite-difference Γ-point phonons with their ground state (9 atoms, 100 k-points): 66 s on 16 vCPUs (AMD EPYC).", "r²SCAN DFPT permittivity and Born charges with their ground state (9 atoms, 100 k-points, 240-point k-mesh for the field's response in a reduced basis): 2.8 min on 16 vCPUs (AMD EPYC).", "Together these used 63 vCPU-minutes."]}}